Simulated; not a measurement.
{"material": "amorphous Ca₀.₇Ta₀.₃O₁.₄₅ on GaN", "family": "amorphous insulators on GaN and silicon carbide", "design": {"channel": "GaN", "host": "Ca", "guest": "Ta", "share": 0.3, "nitrogen": 0}, "what": "one cell of amorphous Ca₀.₇Ta₀.₃O₁.₄₅", "formula": "Ca28Ta12O58", "method": "Quenched from the melt with the learned potential PET-MAD, which also gave the vibrations, and relaxed with its cell in r²SCAN (our DFT code). The gap with vibrations is from one snapshot, so its difference from the gap at rest is noisy. A gap is at Γ. It passes over one filled level for every 20 anions, and up to as many empty ones that are spread over fewer than ten atoms. Our DFT code is version 0.2.0, and VASP is version 6.6.1, in our patched build r10. PET-MAD gives forces in two ways, as the gradient of its energy and by a quicker direct prediction, which needn't agree with it. This cell was quenched with the gradient, and the glasses in the method's own check against measurements with the direct forces. The optical permittivity is from r²SCAN in VASP.", "check_against_measurements": {"summary": "Barriers for holes were compared with 18 photoemission values from three groups, mostly of simple oxides on GaN. A change of insulator within one group's values was 0.63 eV off, against 1.03 eV for predicting no change, but among the metal oxides alone it was hardly better than predicting no change. Barriers for electrons failed the same check (1.6 eV off, no better than no change), and oxynitrides, the interface's own dipole and the other properties are unchecked.", "properties": {"barrier for holes": {"bar": "missed, with an error in a change of 0.63 eV, where 0.5 was allowed and predicting no change gives 1.03", "least_change_taken_as_resolved": "0.65 eV"}}, "failed": {"barrier for electrons": "an error in a change of 1.63 eV, against a bar of 0.50 and 1.60 for predicting no change"}}, "known_limit": "Against 12 measured cases on GaN and SiC, ten of this method's conduction edges were within about 0.8 eV, as often high as low. MgO's was about 3 eV too low, and that of an oxide of Al and Ti 1.5 eV too high. So a change in the barrier for electrons between insulators was no better than predicting none.", "caveats": ["By our own rule, a cell is partly crystallised if its cations' strongest Bragg peak is over half a perfect crystal's. Glassy ones have 0.15 to 0.4 of it, and some lie between.", "The hybrid's gaps of these glasses can miss those of real films by about 2 eV either way. Silica's is 9.9 eV against a measured 8.9 (Afanas'ev and Stesmans, 2000), and MgO's barriers on GaN are 2.3 eV for holes and 0.1 for electrons, against a measured 1.2 and 2.8 (Supardan and colleagues, 2019)."], "quench_ps": 13.8, "partly_crystallised": false, "density_g_cm3": 4.713, "optical_permittivity_zz": 3.357, "gap_ev": {"r2scan": 3.913, "hse06": 4.921, "dielectric_dependent_pbe0": 6.087, "dielectric_dependent_pbe0_with_vibrations": 5.916}, "cations": {"Ca": {"anions_around": 5.75, "median_bond_angstrom": 2.37}, "Ta": {"anions_around": 5.167, "median_bond_angstrom": 1.909}}, "largest_force_left_ev_angstrom": 0.026, "structure_from_learned_potential": {"lattice_angstrom": [[11.455, 0.0, 0.0], [0.0, 11.455, 0.0], [0.0, 0.0, 11.455]], "sites_fractional": [["O", 0.5472, 0.1024, 0.4866], ["Ca", 0.9946, 0.0843, 0.3854], ["Ca", 0.5982, 0.897, 0.0949], ["Ca", 0.378, 0.5163, 0.8774], ["O", 0.7391, 0.7048, 0.7598], ["O", 0.2676, 0.3577, 0.7932], ["Ta", 0.6816, 0.398, 0.2914], ["Ca", 0.6985, 0.0124, 0.3785], ["Ca", 0.047, 0.9789, 0.8659], ["Ta", 0.8889, 0.6215, 0.7392], ["O", 0.5732, 0.5713, 0.8575], ["O", 0.6877, 0.2088, 0.9368], ["Ca", 0.1785, 0.1407, 0.6037], ["Ca", 0.341, 0.7212, 0.5247], ["O", 0.3607, 0.7068, 0.8169], ["O", 0.4444, 0.8635, 0.9968], ["O", 0.19, 0.8445, 0.9185], ["O", 0.1919, 0.7677, 0.4035], ["Ca", 0.4295, 0.2338, 0.7902], ["O", 0.7962, 0.2061, 0.7258], ["Ca", 0.7143, 0.1682, 0.1368], ["Ca", 0.844, 0.8368, 0.2165], ["O", 0.1938, 0.1321, 0.41], ["O", 0.0573, 0.1804, 0.2306], ["O", 0.396, 0.915, 0.4933], ["Ta", 0.2214, 0.2315, 0.2789], ["O", 0.7884, 0.0022, 0.5613], ["O", 0.5879, 0.3128, 0.1909], ["O", 0.6112, 0.3819, 0.4389], ["Ca", 0.8751, 0.3393, 0.857], ["O", 0.9082, 0.5429, 0.1472], ["O", 0.0263, 0.3824, 0.961], ["Ca", 0.4206, 0.4405, 0.4891], ["O", 0.5586, 0.8881, 0.6706], ["O", 0.8962, 0.6954, 0.5902], ["O", 0.0379, 0.1397, 0.7477], ["Ca", 0.6629, 0.2499, 0.5818], ["O", 0.3672, 0.203, 0.9634], ["O", 0.5332, 0.3966, 0.6835], ["O", 0.0563, 0.4753, 0.3459], ["Ta", 0.4738, 0.0085, 0.6009], ["Ca", 0.0309, 0.5711, 0.9855], ["O", 0.0268, 0.9991, 0.5629], ["Ta", 0.9363, 0.5728, 0.3039], ["O", 0.2815, 0.5398, 0.6159], ["Ca", 0.3193, 0.0182, 0.0327], ["O", 0.1763, 0.5714, 0.8414], ["O", 0.8497, 0.0391, 0.2389], ["Ca", 0.1738, 0.2616, 0.9536], ["O", 0.0518, 0.9371, 0.2464], ["O", 0.7757, 0.4762, 0.6781], ["Ta", 0.6234, 0.5337, 0.7047], ["O", 0.8177, 0.5147, 0.3977], ["O", 0.6588, 0.5443, 0.2227], ["O", 0.9744, 0.7309, 0.3257], ["O", 0.8146, 0.31, 0.2584], ["O", 0.7351, 0.7614, 0.0677], ["O", 0.5791, 0.1207, 0.7237], ["Ca", 0.4117, 0.3228, 0.1101], ["O", 0.9041, 0.2095, 0.522], ["O", 0.1537, 0.6772, 0.1548], ["O", 0.4066, 0.6, 0.3809], ["O", 0.9371, 0.9263, 0.0326], ["O", 0.2937, 0.8769, 0.1997], ["Ca", 0.7131, 0.578, 0.0337], ["Ca", 0.5386, 0.7941, 0.8392], ["Ca", 0.9826, 0.3424, 0.1472], ["Ta", 0.9836, 0.0616, 0.1172], ["O", 0.8539, 0.5436, 0.8917], ["Ca", 0.0388, 0.8064, 0.5232], ["Ta", 0.7037, 0.0925, 0.8286], ["O", 0.3517, 0.0884, 0.6783], ["Ca", 0.9501, 0.3985, 0.5205], ["O", 0.8513, 0.9994, 0.7914], ["Ca", 0.2657, 0.5191, 0.2496], ["O", 0.1953, 0.345, 0.1507], ["Ca", 0.5969, 0.6539, 0.3749], ["Ta", 0.1739, 0.4494, 0.6935], ["O", 0.1231, 0.0761, 0.0198], ["Ca", 0.4142, 0.0161, 0.3211], ["O", 0.5827, 0.0354, 0.2226], ["O", 0.6609, 0.9579, 0.9145], ["O", 0.9945, 0.7271, 0.8192], ["O", 0.3307, 0.1442, 0.2003], ["O", 0.0074, 0.4977, 0.6925], ["O", 0.1383, 0.3385, 0.5823], ["Ta", 0.2008, 0.7334, 0.8016], ["O", 0.7038, 0.818, 0.3738], ["O", 0.573, 0.6316, 0.5854], ["O", 0.9, 0.1795, 0.0446], ["Ca", 0.8189, 0.8328, 0.9086], ["Ca", 0.726, 0.8096, 0.5806], ["Ca", 0.3307, 0.7256, 0.0544], ["O", 0.3153, 0.3475, 0.3492], ["Ta", 0.1558, 0.8097, 0.2539], ["O", 0.3709, 0.5261, 0.0673], ["O", 0.1856, 0.7903, 0.6527], ["Ta", 0.9073, 0.0912, 0.6428]]}, "structure_after_r2scan": {"lattice_angstrom": [[11.593, -0.176, 0.03], [-0.176, 11.285, -0.272], [0.03, -0.272, 11.38]], "sites_fractional": [["O", 0.5676, 0.102, 0.4956], ["Ca", 0.0123, 0.0734, 0.3904], ["Ca", 0.5972, 0.8984, 0.0941], ["Ca", 0.3737, 0.5139, 0.8631], ["O", 0.7377, 0.6882, 0.7486], ["O", 0.2549, 0.3385, 0.768], ["Ta", 0.6793, 0.4087, 0.2965], ["Ca", 0.719, 0.0163, 0.387], ["Ca", 0.049, 0.9798, 0.8626], ["Ta", 0.8854, 0.5998, 0.7346], ["O", 0.5636, 0.5844, 0.8568], ["O", 0.7092, 0.2051, 0.9427], ["Ca", 0.1919, 0.1503, 0.6095], ["Ca", 0.3221, 0.7293, 0.5274], ["O", 0.3503, 0.7074, 0.8096], ["O", 0.4402, 0.8687, 0.9971], ["O", 0.1819, 0.8363, 0.9273], ["O", 0.1833, 0.7918, 0.4147], ["Ca", 0.4254, 0.2324, 0.7849], ["O", 0.7945, 0.1981, 0.7202], ["Ca", 0.7248, 0.1711, 0.1447], ["Ca", 0.8415, 0.8327, 0.21], ["O", 0.2157, 0.123, 0.4098], ["O", 0.064, 0.1854, 0.2453], ["O", 0.4253, 0.9006, 0.484], ["Ta", 0.2318, 0.2284, 0.2832], ["O", 0.8356, 0.9595, 0.5523], ["O", 0.5968, 0.3176, 0.1817], ["O", 0.6013, 0.3797, 0.4368], ["Ca", 0.89, 0.3156, 0.8717], ["O", 0.8957, 0.5614, 0.1534], ["O", 0.0307, 0.3907, 0.9792], ["Ca", 0.4213, 0.457, 0.4931], ["O", 0.5796, 0.89, 0.6708], ["O", 0.904, 0.6727, 0.5874], ["O", 0.0301, 0.157, 0.7598], ["Ca", 0.6606, 0.2705, 0.5939], ["O", 0.3645, 0.2106, 0.9591], ["O", 0.5195, 0.4016, 0.6889], ["O", 0.0434, 0.4827, 0.3407], ["Ta", 0.4908, 0.0031, 0.6011], ["Ca", 0.0187, 0.5791, 0.9884], ["O", 0.0512, 0.015, 0.5763], ["Ta", 0.9274, 0.5861, 0.3118], ["O", 0.267, 0.54, 0.6131], ["Ca", 0.3187, 0.023, 0.0322], ["O", 0.168, 0.5606, 0.8368], ["O", 0.8622, 0.0379, 0.242], ["Ca", 0.1753, 0.27, 0.9561], ["O", 0.0645, 0.9417, 0.2327], ["O", 0.759, 0.4639, 0.6627], ["Ta", 0.6194, 0.5422, 0.703], ["O", 0.8059, 0.5258, 0.399], ["O", 0.645, 0.5528, 0.2283], ["O", 0.9707, 0.7472, 0.3341], ["O", 0.8145, 0.322, 0.2695], ["O", 0.729, 0.7611, 0.0596], ["O", 0.5778, 0.1249, 0.733], ["Ca", 0.4169, 0.3306, 0.1099], ["O", 0.8933, 0.1922, 0.5145], ["O", 0.1528, 0.6758, 0.1609], ["O", 0.3871, 0.6098, 0.38], ["O", 0.9357, 0.9298, 0.0248], ["O", 0.3026, 0.8765, 0.2079], ["Ca", 0.7037, 0.5722, 0.0341], ["Ca", 0.5291, 0.7967, 0.8368], ["Ca", 0.9927, 0.3495, 0.1649], ["Ta", 0.9883, 0.0639, 0.1195], ["O", 0.8442, 0.5283, 0.8874], ["Ca", 0.0253, 0.8178, 0.5333], ["Ta", 0.705, 0.0878, 0.828], ["O", 0.3594, 0.0737, 0.6714], ["Ca", 0.9396, 0.3862, 0.5019], ["O", 0.851, 0.9971, 0.7883], ["Ca", 0.2586, 0.5196, 0.2488], ["O", 0.2057, 0.3387, 0.1547], ["Ca", 0.5671, 0.6791, 0.3599], ["Ta", 0.1623, 0.4392, 0.6828], ["O", 0.1264, 0.0811, 0.0194], ["Ca", 0.4281, 0.025, 0.3257], ["O", 0.5991, 0.0368, 0.2323], ["O", 0.6597, 0.9538, 0.9134], ["O", 0.9883, 0.7121, 0.8198], ["O", 0.3453, 0.1472, 0.2005], ["O", 0.9946, 0.4724, 0.6918], ["O", 0.1243, 0.3328, 0.5593], ["Ta", 0.1905, 0.7264, 0.8022], ["O", 0.7055, 0.8189, 0.3654], ["O", 0.5634, 0.6262, 0.5797], ["O", 0.9106, 0.1864, 0.0553], ["Ca", 0.8139, 0.8286, 0.9007], ["Ca", 0.7338, 0.7875, 0.567], ["Ca", 0.3245, 0.7265, 0.0515], ["O", 0.3149, 0.3548, 0.3578], ["Ta", 0.1607, 0.8161, 0.2591], ["O", 0.3675, 0.5273, 0.0575], ["O", 0.1715, 0.7951, 0.6613], ["Ta", 0.913, 0.089, 0.6438]]}, "run_times": ["r²SCAN and HSE06 on the channel's crystal in our DFT code (4 atoms): 11 s on 16 vCPUs (Intel Xeon).", "melt and quench of the insulator on the channel with PET-MAD, 10 runs (290 atoms): 857 to 1,846 s each on 16 vCPUs (AMD EPYC, Intel Xeon).", "r²SCAN relaxation of the stack in our DFT code, 10 runs (380 atoms): 488 to 1,270 s each on 16 vCPUs (Intel Xeon).", "melt, quench and vibrations of the glass with PET-MAD, on its energy's gradient, 6 runs (98 atoms): 2,858 to 3,269 s each on 4 vCPUs (AMD EPYC).", "r²SCAN relaxation of the glass in our DFT code, 6 runs (98 atoms): 132 to 413 s each on 16 vCPUs (AMD EPYC, Intel Xeon).", "levels of the glass in our DFT code, once with HSE06 and twice with dielectric-dependent PBE0, 6 runs (98 atoms): 267 to 1,191 s each on 16 vCPUs (AMD EPYC, Intel Xeon)."]}